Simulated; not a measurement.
{"formula": "Hf6Fe5Co", "space_group": "Immm", "property": "orbital make-up of the electronic states", "method": {"name": "r²SCAN, with Löwdin's projections of the states", "program": "our DFT code", "known_error": "In our tests on 61 crystals, our DFT code and VASP agreed within 0.05 eV on a centre and 1 point on a share nine times in ten, but another choice of orbitals often changes a share by 10 to 60% of itself, and typically moves a centre by 0.1 eV, or by 0.3 for an early metal's d and 0.7 for a metal's p."}, "notes": ["Our DFT code projects the states on free atoms' orbitals, made orthogonal by Löwdin's method, and our own script averages over energy, so counts and shares are approximate.", "A shell's centre is the mean energy of the middle 80% of its filled states, over all its element's atoms, and its marks are the means around their 10% and 90% points. Its count includes its share of the bonds, so a formally empty shell has one too.", "Energies are from the Fermi level, and states are counted down to −12 eV, or −17 for Hf 5d. A shell may have gaps between its marks, so its centre is a mean and needn't be a level. Weight in a distant band can pull a mark far out, and the centre too.", "Densities of states are of both spins, and are converged to about 5%, except beside narrow peaks and in dips. Those at the Fermi level are averaged over about 0.1 eV, so beside a steep edge they take in its tail.", "The rest of the states lies in shells that aren't named, such as most elements' outer s, or in no orbital, as between the atoms. Most metals' empty p shells aren't projected on, so their neighbours' counts and shares take in part of that weight.", "These states are calculated without spin–orbit coupling, which would split Hf 5d.", "The remaining notes are on the crystal's structure and ground state.", "r²SCAN puts the magnetic metals Cr, Fe and Co too low in energy beside many of their compounds, so one that has been made can seem unstable, most of all where that element is among its competing phases.", "r²SCAN can give a metal moments that are too large, or that the real one lacks, and can choose the wrong order."], "structure": {"cell": {"a": 4.463, "b": 6.218, "c": 13.394}, "sites": [["Hf", "4g", 0, 0.2483, 0], ["Hf", "8l", 0, 0.2507, 0.3325], ["Fe", "2b", 0, 0.5, 0.5], ["Fe", "4i", 0, 0, 0.1657], ["Fe", "4j", 0.5, 0, 0.3328], ["Co", "2c", 0.5, 0.5, 0]], "relaxed_in": "r²SCAN", "starting_structure": "a calculated one from the Alexandria database"}, "values": {"filled_shells": {"Hf 5d": {"electrons_per_atom": 3.2, "centre_eV": -2.38, "lower_mark_eV": -4.2, "upper_mark_eV": -0.9}, "Fe 3d": {"electrons_per_atom": 6.9, "centre_eV": -1.6, "lower_mark_eV": -3.1, "upper_mark_eV": -0.7}, "Co 3d": {"electrons_per_atom": 7.8, "centre_eV": -2.31, "lower_mark_eV": -3.7, "upper_mark_eV": -1.2}}, "states_at_the_fermi_level_per_eV_per_atom": 0.33, "mean_states_per_eV_per_atom_in_ranges_from_the_fermi_level": {"−1.5 to 0 eV": 1.46, "−0.3 to 0 eV": 0.35, "0 to 0.3 eV": 0.32, "0 to 1.5 eV": 0.64}, "shares_at_the_fermi_level_percent": {"Hf 5d": 39, "Fe 3d": 33, "Co 3d": 4, "the rest": 23}, "states_at_the_fermi_level_per_eV_per_atom_of_its_element": {"Hf 5d": 0.26, "Fe 3d": 0.27, "Co 3d": 0.17}}, "ground_state": {"method": "r²SCAN", "program": "our DFT code", "energy_above_hull_meV_per_atom": 48, "magnetic_order": "antiferromagnetic"}, "notes_on_the_results": {"notes": ["Within 1.5 eV of the Fermi level the density of states, per eV and atom and averaged over about 0.1 eV, is highest (2.74) at −1.30 eV. It stays above half of that from −2.18 to −0.58 eV, which reaches beyond those 1.5 eV. Within 1.5 eV of the Fermi level it is lowest (0.30) at +0.15 eV."]}, "run_times": {"this_property": ["Our DFT code, r²SCAN single point with density of states (24 atoms, 144 k-points, 825-point k-mesh for the density of states, spin-polarised): 2.9 min on 16 vCPUs (AMD EPYC)."]}}